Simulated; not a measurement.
{"formula": "Co25Ni4", "space_group": "I-43m", "property": "magnetic ground state among collinear orders", "method": {"name": "r²SCAN", "program": "dft", "known_error": "On metals of V to Ni other than oxides and halides in our tests, it told rightly whether a magnet has a net moment or is an antiferromagnet in 82 of 96, made strong magnets' net moments 14% too large on average, and gave moments to 13 of 22 that have no magnetic order. Its competing phases and elements may have used any of our builds. Put on one zero, their energies agreed within 0.13 meV per atom in nine of ten, but about one magnetic run in fifty ended in another state."}, "notes": ["The moments are spins alone, and a site's is that within a sphere whose radius is about 0.4 of its atom's shortest bond.", "A label such as Co1 counts that element's sites, in the structure's order.", "Moments that are too large can reverse the polarisation's sign, as they do in iron.", "r²SCAN puts the magnetic metals Cr, Fe and Co too low in energy beside many of their compounds, so one that has been made can seem unstable, most of all where that element is among its competing phases.", "In our tests r²SCAN made most magnetic metals' net moments too large, a few by over half. A weak moment can be several times too large, and even a large one may not be real."], "caution": "Some of these results are doubtful; see the notes after them.", "structure": {"cell": {"a": 8.57}, "sites": [["Co", "2a", 0, 0, 0], ["Co", "24g", 0.0915, 0.0915, 0.2823], ["Co", "24g", 0.141, 0.141, 0.5399], ["Ni", "8c", 0.3228, 0.3228, 0.3228]], "relaxed_in": "r²SCAN", "starting_structure": "a calculated one from the Open Quantum Materials Database"}, "values": {"magnetic_order": "ferromagnetic", "kind_of_order_is_decided_in_this_method": true, "net_moment_μB_per_formula_unit": 48.05, "magnetisation_T": 1.78, "site_moments_μB": {"Co1": 2.06, "Co2": 1.92, "Co3": 1.97, "Ni": 0.71}, "spin_polarisation_at_fermi_level_percent": -76, "list_of_orders": [{"order": "parallel spins", "energy_meV_per_magnetic_atom": 0}, {"order": "spins opposed in none of the Co2–Co3 pairs at 2.29 Å, none of the Co2–Co2 pairs at 2.31 Å, none of the Co2–Co3 pairs at 2.43 Å and all of the Co1–Co2 pairs at 2.66 Å", "energy_meV_per_magnetic_atom": 33}, {"order": "spins opposed in none of the Co2–Co3 pairs at 2.29 Å, none of the Co2–Co2 pairs at 2.31 Å, all of the Co2–Co3 pairs at 2.43 Å and none of the Co1–Co2 pairs at 2.66 Å", "energy_meV_per_magnetic_atom": 196}]}, "ground_state": {"method": "r²SCAN", "program": "dft", "energy_above_hull_meV_per_atom": 72}, "notes_on_the_results": {"notes": ["By their coarse meshes of k-points, the list's energies can be several meV off.", "The polarisation is averaged over about 0.1 eV, and is negative since it favours the minority spin.", "This is the lowest state found from 14 collinear starts. The list's distances and energies, per Co or Ni atom, are from rougher runs with fewer k-points, on the structure relaxed from parallel spins. The list leaves out further states, from +208 up."]}}